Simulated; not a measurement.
{"formula": "RbAg3ZrS4", "space_group": "P-43m", "property": "refractive index and optical absorption", "method": {"name": "r²SCAN+rVV10 by independent particles, moved to HSE06's gap, without excitons, local fields, phonons or spin–orbit coupling", "program": "dft", "known_error": "In our tests on 54 crystals with direct gaps over 1.2 eV, it missed the refractive index measured below the gap by 3% on average, while Abbe numbers were about a quarter too high, and absorption near the edge was often only half the measured."}, "notes": ["The onsets share the error of HSE06's gap. In our tests on nine compounds of Cu with an early transition metal, HSE06 was usually too wide, by 0.3 eV on average, and in two such oxides of Ag it was within 0.25.", "The remaining notes are on the crystal's structure and ground state.", "r²SCAN+rVV10 puts Cu's and Ag's filled d levels too high, so such a compound's gap is typically 0.6 to 1.1 eV too narrow, and can close."], "caution": "Some of these results are doubtful; see the notes after them.", "values": {"refractive_index_at_long_wavelengths": 2.18, "electronic_permittivity": 4.74, "refractive_index_at_589_nm": 2.29, "abbe_number": null, "onset_of_direct_absorption_at_1_per_μm_eV": 3.14, "onset_above_band_gap_eV": 0.75, "onset_of_direct_absorption_at_10_per_μm_eV": 4.07, "direct_absorption_at_589_nm_per_μm": 0, "efficiency_of_an_ideal_solar_cell_0.5_μm_thick_by_direct_absorption_percent": 2.2}, "structure": {"cell": {"a": 6.303}, "sites": [["Rb", "1a", 0, 0, 0], ["Ag", "3c", 0, 0.5, 0.5], ["Zr", "1b", 0.5, 0.5, 0.5], ["S", "4e", 0.2801, 0.2801, 0.2801]], "relaxed_in": "r²SCAN+rVV10", "starting_structure": "a calculated one from the Open Quantum Materials Database"}, "ground_state": {"method": "r²SCAN+rVV10", "program": "dft", "energy_above_hull_meV_per_atom": 93, "magnetic_order": "none"}, "notes_on_the_results": {"notes": ["Every transition is moved up by 0.87 eV, which makes the least direct gap 3.13 eV, as in HSE06. The band gap in HSE06 is 2.39 eV, and without phonons nothing is absorbed between the two.", "The transition across r²SCAN+rVV10's least direct gap, at Γ, is allowed: its Kane energy 2|p|²/m is 3.53 eV, as a mean over polarisations. That is summed over the 3 transitions within about 0.03 eV of the lowest.", "Up to 10 eV, the mean ε₂, smoothed by 0.1 eV, has peaks of 9.7 at 5.0 eV, 4.8 at 7.3 eV and 6.2 at 8.4 eV.", "The index rises by 0.0952 from 656 to 486 nm, for an Abbe number of 13.5, which doesn't count, since with phonons the crystal would absorb some of that light across its indirect gap.", "Sunlight (AM1.5G) offers 7.6 mA/cm² above the band gap of 2.39 eV, of which a film 500 nm thick on a mirror, with no reflection at its front, absorbs 1.2 by direct transitions. With only the radiative loss of a perfect absorber with that gap, a film's efficiency would be 2.2%. With so indirect a gap a real film also absorbs with a phonon's help, as silicon does, and could be far more efficient.", "Spin–orbit coupling, which is left out, narrows the band gap by 0.06 eV, and may move the onsets by as much."]}, "run_times": {"this_property": ["HSE06 single point with band energies (9 atoms, 54 k-points, bands at 1 k-point): 20 s on 16 vCPUs (Intel Xeon).", "r²SCAN+rVV10 single point with independent-particle optics (9 atoms, 5×5×5 k-mesh, 101 bands, k·p interpolation between the k-points): 29 s on 4 vCPUs (Intel Xeon).", "r²SCAN+rVV10 single point with independent-particle optics (9 atoms, 5×5×5 k-mesh, 1 k-point for the optics, 22 empty bands): 20 s on 4 vCPUs (Intel Xeon).", "Together these used 8.6 vCPU-minutes."]}}